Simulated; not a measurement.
{"formula": "Y3AgO6", "space_group": "P-1", "property": "band gap", "method": {"name": "HSE06, without phonons or spin–orbit coupling, but for the values that name the coupling", "program": "dft", "known_error": "In our one test on a compound with trivalent Cu, Ag or Au, the mixed-valent AgO, HSE06's gap was a few tenths of an eV narrower than the measured one, though it often overstates other metals' gaps between d levels."}, "notes": ["HSE06's band edges were sought on its k-mesh, at points where the ground state's bands lie at or near their edges, and where its own levels pointed to a narrower gap. So a place that symmetry doesn't fix is usually taken from those bands, and is only rough.", "Coordinates of k are in the reciprocal axes of the conventional cell."], "values": {"band_gap_eV": 2.46, "gap_type": "indirect", "valence_top_at": "near k = (0.18, 0.02, 0.35)", "conduction_bottom_at": "zone-boundary point k = (0, 0.5, 0)", "least_direct_gap_eV": 2.62, "least_direct_gap_at": "near k = (0.04, 0.49, −0.02)", "band_gap_with_spin_orbit_eV": 2.47}, "structure": {"cell": {"a": 3.565, "b": 5.534, "c": 7.016, "alpha": 90.11, "beta": 102.85, "gamma": 91.29}, "sites": [["Ag", "1a", 0, 0, 0], ["Y", "1b", 0, 0, 0.5], ["Y", "2i", 0.3862, 0.4685, 0.2351], ["O", "2i", 0.1296, 0.8002, 0.7879], ["O", "2i", 0.1662, 0.3134, 0.8935], ["O", "2i", 0.4773, 0.7436, 0.4714]], "relaxed_in": "r²SCAN", "starting_structure": "a guess, made by putting other elements into another crystal's structure, and relaxing or resizing it with learned potentials"}, "ground_state": {"method": "r²SCAN", "program": "dft", "energy_above_hull_meV_per_atom": 0, "band_gap_eV": 1.43, "magnetic_order": "none"}, "notes_on_the_results": {"notes": ["The gap with spin–orbit coupling is HSE06's, plus the 0.01 eV that the coupling adds to the gap in r²SCAN on this structure.", "In hindsight, the test on AgO probably shows no error of HSE06's."]}, "run_times": {"this_property": ["HSE06 single point with band energies (10 atoms, 108 k-points, bands at 9 k-points): 27 s on 16 vCPUs (AMD EPYC).", "r²SCAN+SOC single point with band energies (10 atoms, 72 k-points, with a search for the band edges over many further k-points): 10 s on 16 vCPUs (AMD EPYC).", "Together these used 9.9 vCPU-minutes.", "Of these, the runs added for a study of the band edges with spin–orbit coupling (methods run: r²SCAN+SOC) used 2.7 vCPU-minutes.", "A calculation may also rest on runs that weren't added for it."]}}